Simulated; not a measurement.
{"material": "amorphous SiO₂/largely crystalline HfO₂ with an oxide layer of 50% Dy and 50% Hg", "family": "dipole layers between amorphous silica and largely crystalline hafnia", "design": {"dopant": "Hg", "codopant": "Dy", "share": 50}, "added_cations_1e14_per_cm2": {"Dy": 3.63, "Hg": 3.63}, "method": "Learned potentials made this structure. NEP89 quenched the two films, and PET-MAD relaxed them, and then, with every mass set to 25 u, melted the middle of the stack at 5000 K, held it at 3200 K for 4.5 ps, cooled it to 1400 K in 9 ps and then to 100 K, and relaxed it. r²SCAN in our DFT code at 500 eV (PAW, Γ point, dipole correction) then relaxed it for up to 12 steps, towards 0.12 eV/Å. Atoms tagged 0 stayed where the potentials put them, and those tagged 2 moved as one body. The undoped stacks' and crystalline oxides' values were calculated beforehand in our DFT code, with the same PAW files. A threshold shift is the vacuum step of a blank, which is the same stack with a layer of HfO₂, less this stack's. The learned potential is poor for open 4f shells, so it melted Y in place of Dy, and only the DFT relaxation tells the two apart. There Dy is trivalent, with its 4f electrons held in the core, so their levels are left out of the gap.", "check_against_measurements": "This method missed its check: for six elements, differences between mean shifts were 0.32 V off, where 0.25 was allowed and predicting no change gives 0.44. That supports a large change's direction, and not its size. The other quantities are unchecked. Measured with Dy alone, in other stacks: about −0.25 V from a 1 nm cap, of which an unknown share reached the interface (Van Elshocht et al., Journal of Vacuum Science and Technology B 27, 209, 2009). No measured shift was compared for Hg.", "limits": "There is no silicon channel, gate metal or fixed charge, and the layer was put at the interface by hand. The potentials have no explicit long-range electrostatics. PET-MAD's energies favour large dipoles more than r²SCAN's do, so it probably exaggerates differences between layers. The slab's free faces can set its gap. The melt's height is fixed by an assumed volume for each oxide, which the added thickness mostly repeats.", "note": "This is one small glass. Its step scatters from glass to glass by 0.6 to 1.2 V, depending on the layer, so only the mean of many is a prediction. A state's shares are as our DFT code divides it among the atoms, and another division would give other shares.", "caution": "Some of these results are doubtful; see the notes after them.", "zero_of_the_shifts": "The blank only adds HfO₂ to HfO₂, which should shift nothing, yet its vacuum step lies 0.26 ± 0.05 V from that of the stack with no layer, for an unknown cause. So the zero of these shifts is unsure by about that much, and those from the blank were mostly more negative than the measured ones.", "r2SCAN": {"vacuum_step_hafnia_less_silica_eV": -0.318, "slab_gap_eV": 0.4, "highest_filled_state_shares": {"O": 0.96, "Si": 0.0, "Hf": 0.04, "Dy": 0.0, "Hg": 0.0}, "lowest_empty_state_shares": {"O": 0.45, "Si": 0.01, "Hf": 0.03, "Dy": 0.01, "Hg": 0.5}, "threshold_shift_V": -1.175, "largest_force_left_eV_per_angstrom": 0.256, "dopants": {"Dy": {"effective_coordination_number": 5.13, "oxygen_bond_angstrom": 2.251, "share_of_its_oxygens_on_Si": 0.37, "share_of_its_oxygens_on_Hf": 0.74}, "Hg": {"effective_coordination_number": 2.25, "oxygen_bond_angstrom": 2.061, "share_of_its_oxygens_on_Si": 0.62, "share_of_its_oxygens_on_Hf": 0.5}}, "Si_O_Si_bridges": 42, "oxygens_on_one_Si": 13, "O_O_bonds": 0}, "HSE06_on_that_structure": {"vacuum_step_hafnia_less_silica_eV": -0.317, "slab_gap_eV": 1.319}, "structure_from_the_learned_potentials": {"cell_angstrom": [10.5, 10.5, 29.0], "elements": "O Si Si O O Si Si O O Si O O Si O O O O O Si O O O O O O O O O Si O O Si O O O Si Si O O O Si O O O Si O O Si O O Si Si Si O Si O O O O Si O O Si Si Si O Si Si O O O O Hf Hf O Hf Hf O O O Hf Hf O O O O O O O O O O Hf O O O Hf Hf Hf O O O O O O Hf O Hf O O O O O O O O O Hf Hf Hf O O O Hf O O O Hf O O Hf Hf Hf O O Hf O O Hf O O Hf O Hf O O O Dy O O O Dy Hg O O O Hg Hg O Dy Dy Hg", "tags": "100010111110100100110000101010101110111100001000010111000110101000100110121112112212122212122221121221112221121211222221211111121211212222111122111111111111111111", "positions_angstrom": [[10.015, 0.124, 9.791], [2.773, 7.508, 6.072], [5.548, 6.995, 6.876], [3.584, 1.217, 7.817], [3.257, 5.529, 12.743], [3.217, 6.475, 8.582], [9.849, 5.607, 10.575], [3.279, 2.869, 12.373], [4.183, 10.128, 9.747], [2.979, 6.264, 14.163], [8.406, 2.412, 9.228], [2.497, 7.604, 7.671], [3.112, 1.417, 13.119], [8.548, 8.969, 5.914], [0.393, 4.509, 6.65], [0.63, 8.26, 12.375], [6.854, 7.806, 7.388], [10.115, 5.268, 9.013], [4.926, 0.842, 8.945], [5.643, 8.975, 11.69], [9.142, 8.653, 8.484], [6.147, 5.694, 6.114], [2.276, 0.732, 5.684], [8.913, 0.657, 7.451], [0.729, 6.129, 11.204], [10.33, 0.14, 5.306], [4.184, 0.395, 12.277], [8.212, 4.478, 7.357], [1.623, 7.577, 11.028], [4.796, 1.503, 5.534], [9.39, 4.136, 11.155], [2.027, 4.667, 6.604], [2.863, 6.79, 10.102], [5.217, 3.334, 15.633], [5.018, 2.212, 9.791], [0.05, 9.358, 8.904], [5.473, 3.758, 9.616], [1.568, 0.966, 13.02], [3.498, 1.366, 14.657], [8.208, 10.066, 13.762], [6.69, 4.342, 6.815], [7.545, 0.778, 5.19], [4.416, 7.71, 5.919], [2.776, 3.269, 6.194], [6.219, 3.38, 14.318], [5.593, 3.934, 7.957], [2.401, 5.958, 5.636], [9.656, 5.201, 7.466], [9.346, 6.672, 6.855], [7.936, 2.048, 11.791], [8.824, 0.057, 5.919], [4.095, 4.253, 12.184], [0.316, 7.968, 13.924], [0.916, 8.401, 9.809], [1.202, 10.078, 6.011], [2.55, 5.073, 8.092], [4.798, 6.534, 8.236], [8.627, 6.649, 10.648], [4.419, 4.53, 10.589], [6.364, 1.635, 5.947], [6.889, 4.095, 10.312], [6.475, 1.238, 7.529], [8.186, 3.163, 10.686], [3.366, 1.736, 6.301], [7.773, 1.135, 8.513], [0.888, 9.844, 7.602], [4.143, 9.549, 11.29], [8.456, 7.984, 7.179], [6.737, 3.186, 5.702], [5.471, 4.094, 13.039], [6.686, 0.312, 9.519], [1.851, 8.677, 5.418], [4.318, 2.834, 19.865], [4.714, 2.28, 23.384], [3.142, 4.581, 20.222], [8.287, 3.751, 19.513], [1.153, 0.719, 19.278], [2.963, 1.132, 23.808], [10.217, 7.186, 16.911], [9.908, 10.436, 20.078], [2.961, 10.198, 22.281], [6.466, 10.196, 22.279], [5.129, 3.659, 18.369], [4.713, 3.533, 21.802], [5.037, 6.124, 17.109], [6.466, 8.823, 23.749], [9.964, 8.822, 23.76], [8.224, 8.785, 21.797], [1.428, 0.818, 17.275], [2.961, 6.384, 23.809], [6.503, 10.105, 20.177], [4.714, 0.808, 21.993], [9.961, 4.942, 22.285], [8.213, 6.061, 21.989], [6.464, 1.131, 23.807], [8.384, 10.12, 17.111], [10.296, 7.585, 18.821], [4.713, 7.531, 23.381], [4.165, 4.441, 16.873], [1.205, 8.785, 21.797], [8.216, 3.535, 21.8], [8.392, 8.028, 19.045], [7.11, 7.345, 16.261], [6.704, 4.874, 20.167], [1.212, 0.812, 21.992], [2.96, 4.944, 22.287], [4.712, 6.058, 21.994], [1.764, 9.374, 16.59], [6.03, 9.562, 15.46], [6.465, 3.573, 23.755], [0.694, 9.225, 14.922], [8.215, 0.812, 21.989], [0.04, 2.51, 19.001], [2.824, 10.162, 20.141], [1.212, 3.534, 21.805], [2.959, 8.824, 23.749], [6.463, 6.383, 23.808], [8.215, 2.278, 23.382], [6.463, 4.945, 22.284], [1.363, 5.859, 16.701], [4.714, 8.783, 21.797], [3.718, 9.79, 16.64], [9.29, 7.533, 14.397], [7.99, 9.003, 15.521], [2.62, 7.526, 16.754], [0.938, 9.147, 18.442], [2.263, 4.158, 17.612], [8.215, 7.531, 23.38], [5.273, 8.341, 18.335], [9.959, 3.571, 23.759], [8.171, 10.439, 19.091], [4.666, 9.818, 19.455], [1.21, 7.532, 23.382], [7.79, 1.875, 19.059], [9.96, 6.379, 23.809], [9.964, 10.193, 22.283], [9.963, 1.128, 23.81], [1.211, 6.059, 21.993], [4.808, 8.027, 16.279], [7.546, 4.181, 14.648], [1.05, 6.006, 18.754], [1.279, 4.047, 19.558], [2.963, 3.573, 23.76], [1.212, 2.278, 23.387], [10.496, 4.595, 15.951], [6.344, 1.756, 14.176], [2.922, 5.143, 15.344], [5.026, 0.989, 16.062], [8.141, 4.992, 17.913], [2.877, 8.653, 11.607], [1.394, 6.753, 14.355], [8.587, 5.65, 15.786], [7.076, 7.691, 11.118], [9.916, 4.78, 20.212], [4.101, 7.368, 14.481], [2.469, 2.22, 19.702], [0.554, 0.523, 11.407], [9.466, 1.261, 14.516], [4.781, 1.068, 18.588], [6.718, 6.556, 18.631], [6.716, 0.482, 12.486], [0.411, 2.512, 16.301]]}, "structure_after_r2SCAN": {"cell_angstrom": [10.5, 10.5, 29.0], "elements": "O Si Si O O Si Si O O Si O O Si O O O O O Si O O O O O O O O O Si O O Si O O O Si Si O O O Si O O O Si O O Si O O Si Si Si O Si O O O O Si O O Si Si Si O Si Si O O O O Hf Hf O Hf Hf O O O Hf Hf O O O O O O O O O O Hf O O O Hf Hf Hf O O O O O O Hf O Hf O O O O O O O O O Hf Hf Hf O O O Hf O O O Hf O O Hf Hf Hf O O Hf O O Hf O O Hf O Hf O O O Dy O O O Dy Hg O O O Hg Hg O Dy Dy Hg", "tags": "100010111110100100110000101010101110111100001000010111000110101000100110121112112212122212122221121221112221121211222221211111121211212222111122111111111111111111", "positions_angstrom": [[10.016, 0.122, 9.786], [2.773, 7.508, 6.072], [5.548, 6.995, 6.876], [3.584, 1.217, 7.817], [3.316, 5.603, 12.583], [3.217, 6.475, 8.582], [9.872, 5.626, 10.57], [3.324, 2.933, 12.281], [4.21, 10.141, 9.744], [3.141, 6.355, 13.995], [8.441, 2.429, 9.175], [2.497, 7.604, 7.671], [3.207, 1.525, 13.084], [8.548, 8.969, 5.914], [0.393, 4.509, 6.65], [0.669, 8.367, 12.261], [6.854, 7.806, 7.388], [10.115, 5.268, 9.013], [4.92, 0.862, 8.933], [5.698, 9.03, 11.684], [9.142, 8.653, 8.484], [6.147, 5.694, 6.114], [2.276, 0.732, 5.684], [8.913, 0.657, 7.451], [0.738, 6.174, 11.211], [10.33, 0.14, 5.306], [4.178, 0.428, 12.268], [8.212, 4.478, 7.357], [1.662, 7.602, 10.982], [4.796, 1.503, 5.534], [9.427, 4.156, 11.146], [2.027, 4.667, 6.604], [2.873, 6.787, 10.097], [5.425, 3.404, 15.485], [5.028, 2.216, 9.795], [0.05, 9.358, 8.904], [5.509, 3.75, 9.592], [1.614, 1.103, 12.958], [3.546, 1.53, 14.624], [8.547, 10.238, 13.715], [6.69, 4.342, 6.815], [7.545, 0.778, 5.19], [4.416, 7.71, 5.919], [2.776, 3.269, 6.194], [6.352, 3.431, 14.13], [5.593, 3.934, 7.957], [2.401, 5.958, 5.636], [9.656, 5.201, 7.466], [9.346, 6.672, 6.855], [8.09, 2.018, 11.721], [8.824, 0.057, 5.919], [4.147, 4.314, 12.076], [0.425, 8.016, 13.795], [0.962, 8.416, 9.763], [1.202, 10.078, 6.011], [2.55, 5.073, 8.092], [4.798, 6.534, 8.236], [8.638, 6.656, 10.655], [4.448, 4.576, 10.49], [6.364, 1.635, 5.947], [6.92, 4.066, 10.308], [6.475, 1.238, 7.529], [8.248, 3.169, 10.638], [3.366, 1.736, 6.301], [7.773, 1.135, 8.513], [0.888, 9.844, 7.602], [4.182, 9.577, 11.29], [8.456, 7.984, 7.179], [6.737, 3.186, 5.702], [5.527, 4.163, 12.918], [6.73, 0.334, 9.547], [1.851, 8.677, 5.418], [4.549, 2.901, 19.663], [4.971, 2.43, 23.121], [3.41, 4.671, 19.937], [8.534, 3.865, 19.283], [1.395, 0.797, 19.086], [3.22, 1.282, 23.545], [10.43, 7.173, 16.715], [10.168, 10.562, 19.844], [3.218, 10.347, 22.018], [6.723, 10.346, 22.016], [5.365, 3.69, 18.154], [4.971, 3.683, 21.539], [5.277, 6.19, 16.871], [6.723, 8.973, 23.486], [10.221, 8.972, 23.497], [8.482, 8.935, 21.534], [1.489, 0.874, 16.984], [3.219, 6.534, 23.546], [6.742, 10.221, 19.918], [4.971, 0.958, 21.73], [10.218, 5.092, 22.022], [8.47, 6.211, 21.726], [6.722, 1.281, 23.544], [8.65, 10.23, 16.921], [10.54, 7.613, 18.643], [4.97, 7.68, 23.118], [4.384, 4.514, 16.711], [1.463, 8.934, 21.534], [8.473, 3.685, 21.537], [8.65, 8.098, 18.792], [7.326, 7.401, 16.064], [6.953, 4.993, 19.896], [1.47, 0.962, 21.729], [3.217, 5.094, 22.024], [4.969, 6.208, 21.731], [1.989, 9.362, 16.401], [6.288, 9.654, 15.251], [6.722, 3.722, 23.492], [0.796, 9.302, 14.776], [8.473, 0.961, 21.726], [0.284, 2.627, 18.758], [3.062, 10.277, 19.874], [1.47, 3.683, 21.542], [3.216, 8.974, 23.486], [6.72, 6.533, 23.545], [8.473, 2.428, 23.12], [6.72, 5.095, 22.021], [1.564, 5.897, 16.492], [4.972, 8.933, 21.534], [3.897, 9.827, 16.304], [9.42, 7.568, 14.253], [8.211, 9.058, 15.419], [2.824, 7.55, 16.537], [1.179, 9.198, 18.226], [2.442, 4.159, 17.359], [8.472, 7.68, 23.117], [5.478, 8.427, 18.075], [10.216, 3.72, 23.496], [8.42, 10.558, 18.899], [4.914, 9.869, 19.248], [1.467, 7.681, 23.118], [8.043, 1.981, 18.844], [10.217, 6.529, 23.546], [10.221, 10.342, 22.02], [10.22, 1.277, 23.547], [1.468, 6.209, 21.73], [5.051, 8.08, 16.04], [7.716, 4.199, 14.389], [1.378, 6.094, 18.508], [1.525, 4.151, 19.366], [3.22, 3.723, 23.497], [1.47, 2.428, 23.124], [10.702, 4.499, 15.715], [6.389, 1.802, 13.975], [3.124, 5.221, 15.162], [5.205, 1.066, 15.934], [8.362, 5.059, 17.643], [2.938, 8.65, 11.591], [1.547, 6.846, 14.212], [8.755, 5.644, 15.567], [7.1, 7.738, 11.075], [10.154, 4.976, 19.922], [4.286, 7.444, 14.257], [2.702, 2.31, 19.431], [0.634, 0.612, 11.302], [10.197, 0.972, 14.256], [4.993, 1.083, 18.29], [6.966, 6.648, 18.39], [6.906, 0.466, 12.423], [0.781, 2.64, 16.256]]}, "notes_on_the_results": {"known_limit": "Where our DFT code holds a lanthanide's 4f shell in the core, it uses pslibrary's PAW files with an added f projector. That projector was set by agreement with VASP, so a repeat in VASP isn't wholly independent. "}, "run_times": ["melt and quench of 2 cells with the learned potential PET-MAD, 64 runs (162 atoms): 2,277 to 5,205 s each on 4 vCPUs (AMD EPYC, Intel Xeon).", "r²SCAN relaxation in our DFT code, 122 runs (162 atoms): 187 to 1,549 s each on 16 vCPUs (AMD EPYC, Intel Xeon).", "HSE06 single point in our DFT code, 3 runs (162 atoms): 560 to 1,473 s each on 16 vCPUs (AMD EPYC, Intel Xeon)."]}